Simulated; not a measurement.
{"title": "A matched pair for the selective deposition of Mo: MoOCl₄, with no inhibitor, on O-covered Mo and on SiO₂", "precursor": "MoOCl₄ [tetrachlorooxomolybdenum]", "co-reactant": "H₂ [hydrogen]", "series": ["Selective deposition: MoOCl₄ [tetrachlorooxomolybdenum], with no inhibitor, on two surfaces. The first is each member in turn, and the second is amorphous SiO₂ with 4.1 OH per nm²", "Selective deposition: each precursor, with no inhibitor, on two surfaces. The first is Mo(110), with half a layer of O in threefold hollows (2×1), and the second is amorphous SiO₂ with 4.1 OH per nm²"], "method": "Plane-wave PAW DFT, on periodic slabs. Learned potentials quenched any glass and proposed the poses and paths, and r²SCAN+rVV10 refined the lowest, so it gives the structures, bond lengths and charges. The other functionals' energies are single points on those structures, with hybrids only where the slab has a gap. A lower pose or path may exist, and only a few sorts of first reaction were searched.", "known_errors": "Such calculations failed our test of whether they predict a measured selectivity. A kinetic rule, which we fixed beforehand, turned their energies into a call of growth on one surface, on the other, or with no selectivity. It was right for 22 of 50 published cases (44%), where always saying “no selectivity” is right for 25. Of the 25 selective cases it got 6 and had 3 backwards, and it called 9 of the other 25 selective. Where all the functionals agreed it was right for 19 of 38. On 24 further cases it got 11, as does that same guess. This tests the slabs, the energies and that rule together, and says nothing of any one energy's accuracy. The simpler comparisons of rates that are given here weren't tested themselves, and neither they nor the methods' agreement should be read as a forecast of whether or where a film grows. Each surface is one small, ideal patch, which is taken to stay as it is. A rate is that of the most reactive site that was found, however scarce, so a face with few such sites can seem as reactive as one with many. Steps, grain boundaries, dirt, later reactions, the precursor's decomposition in the gas and the growth of nuclei are left out, so a ratio of first steps' rates isn't a film's selectivity. This method's transition states missed our check against measurements: r²SCAN+rVV10 put 18 of 19, mostly of small molecules on silicon and metals, lower against the gas than experiments do, and was off by 0.38 eV on average (76% of their mean size, or 3.7 decades in a rate at 250 °C), and rev-vdW-DF2 by 0.30 eV (59%). A second check judged r²SCAN+rVV10's mean errors by pass marks that we fixed beforehand. Its measurements are mostly of small molecules, and its desorptions mostly of weakly bound ones, near 200 K. The 55 free-energy barriers to desorption from metals were 22% off, mostly too high, which passes, but is no better than guessing one value for all (rev-vdW-DF2 was 30% off, mostly too low, and misses). Without Au and Ag r²SCAN+rVV10's error is 32%, which would miss. The 31 on bare oxides and graphite were 18% off, which passes (rev-vdW-DF2 was 29% off, and misses). The 20 prefactors of desorption were 1.5 decades off, mostly too high, which only just passes, but is no better than guessing one value for all. The 16 free-energy barriers to a first reaction on metals were 26% off, mostly too low, which misses (rev-vdW-DF2 was 26% off, mostly too low, and misses). The 14 free-energy barriers to a layer's decomposition on metals were 51% off, mostly too high, which misses, and is no better than guessing one value for all (rev-vdW-DF2 was 50% off, and misses). The worst was four times too high, in a perfect layer that left its fragments no free site, and 3 more layers gave no value. The 10 chances that a precursor reacts at a collision were 4.2 decades off, too high in 8, which misses, and is no better than guessing one value for all (rev-vdW-DF2 was 4.0 decades off, too high in 8, and misses). About half of those references are our estimates from the dose that saturates a face, whereas the calculation is for its best site. The 12 chances that H₂ or CH₄ reacts at a collision with a metal were 1.6 decades off, too high in 12, which passes (rev-vdW-DF2 was 1.0 decades off, too high in 10, and passes). The 43 full layers' densities were 27% off, which misses. On metals the outcome was right for 42 of 43 molecules that react on heating, and 18 of 27 that leave whole, which misses. Another 5 of its slowest cases hadn't ended. No rate was checked for a precursor of Mo, Ru or Hf, on a native oxide, or for any precursor on a layer. The SiO₂ slab isn't in its lowest form. The values here count from the slab as it was prepared, unless they say otherwise.", "definitions": "Energies are electronic ones, in eV, with no zero-point term. A binding energy, a top and a reaction energy count from the surface and the molecule apart, and are negative where they lie lower. A reaction's top is its highest saddle, or what stands in for one, and its products may lie higher still. Its barrier is that top above the whole molecule's bound state, as it's given. No barrier was searched between that state and the gas or a path's start, so the desorption barrier is taken as the binding's size. A reaction's values are those of the site where its path was followed, and its product may lie lower at another. A table of the fastest reaction's rates takes each method's own fastest at each temperature. A star marks what is bound to the surface, and ·H a molecule or ligand that has taken up a hydrogen.", "rates": {"about": "Rates are by transition-state theory, from each named method's energies on r²SCAN+rVV10's structures, with a value for each temperature. The spread is the range of the methods' logarithms. rev-vdW-DF2 and optB88-vdW are close kin, so their agreement shows little. Gases are ideal, with their translation, rigid rotation, symmetry number and spin. Calculated vibrations are r²SCAN+rVV10's harmonic ones, of the whole molecule and of the surface's light atoms that it engages. A small imaginary one counts as real, and any under 50 cm⁻¹ is raised to that. Estimated vibrations come from a rule of ours, which turns a gas's rigid motions into soft vibrations and is fitted to calculated ones, so their prefactors are only typical ones. On 919 calculated states, most of them outside that fit, it misses the free energy's thermal part by 12% on average (about 13-fold in a rate at 280 °C), and by far more with bulky ligands, so it's shifted to match a like calculated state where there is one. Where H₂ meets a precursor's fragment, the estimate for a top or an added product is instead the median of the like calculated ones, which misses those by 7% on average. Every site is taken to cover 0.2 nm², to match the calculated one, to ignore its neighbours and to trap each molecule that strikes it while it's empty. Desorption follows from that by detailed balance. “At once” marks a constant over kT/h, about 10¹³ s⁻¹, where this theory fails and no spread is given. A reaction's rate is how fast an unreacted site is converted for good, if that were its only reaction. A product can fall back until its by-product leaves, or until a further step uses it up, which is assumed to take a second. Only the time that a site spends unreacted is counted, so a rate can exceed that step's. An H atom that splits off an arriving molecule on a metal is assumed not to return. The rate includes the wait for a molecule, so it can't exceed the collisions, and methods that all reach that limit may still differ on the barrier. Tunnelling, other conformers and a weakly bound molecule's free gliding are left out, so the spread isn't the whole error. These are single steps on an ideal face, and not rates of growth.", "celsius": [250, 400, 550], "pressures_Pa": {"precursor": 10, "co-reactant": 100}}, "surfaces": {"O-covered Mo": {"is": "Mo(110), with half a layer of O in threefold hollows (2×1)", "note": "The pattern of O is borrowed from W(110).", "work_function_eV": {"r²SCAN+rVV10": 5.17}}, "SiO₂": {"is": "amorphous SiO₂ with 4.1 OH per nm²", "note": "This is one patch of 1.5 nm² of one glass, whose sites differ from each other and from other patches'. It has strained small rings, and hollows about 5 Å deep.", "slab's_band_edges_from_the_vacuum_eV": {"r²SCAN+rVV10": {"highest_filled": -8.15, "lowest_empty": -1.93}, "HSE06-D3(BJ)": {"highest_filled": -9.09, "lowest_empty": -1.75}}}}, "precursor_on_the_clean_surfaces": {"O-covered Mo": {"cell": "1.12 nm², 72 atoms before the gas, 3×3 k-points and 540 eV", "doubts": ["Some of these results are doubtful; see the notes after them."], "whole_molecule": {"held_by": "3 bonds between its O and the face's Mo and 3 bonds between its Cl and the face's Mo", "shortest_distances_Å": {"its O to the face's Mo": 2.06, "its Cl to the face's Mo": 2.54}, "its_most_stretched_bond": "Mo–Cl, by 27%", "bader_charge_of_the_bound_molecule_e": -1.19, "binding_energy_eV": {"r²SCAN+rVV10": -3.36, "rev-vdW-DF2": -2.53, "optB88-vdW": -2.67, "spread": "0.83 eV (25%)"}, "vibrations": "calculated", "desorption": {"log10_prefactor_per_second_at_400_C": 16.5, "log10_rate_constant_per_second": {"r²SCAN+rVV10": [-14.6, -7.6, -3.3], "rev-vdW-DF2": [-6.5, -1.4, 1.9], "optB88-vdW": [-7.9, -2.4, 1.0], "spread": [8.1, 6.2, 5.2]}}}, "fastest_reaction_by_r²SCAN+rVV10_at_400_C": {"equation": "MoOCl₄ → MoOCl₃* + Cl*", "doubts": ["Some of these results are doubtful; see the notes after them."], "sort": "scission of its Mo–Cl bond", "lengths_at_its_top_Å": {"Mo–Cl, parting": 3.41}, "bader_charge_of_the_gas's_atoms_at_its_end_e": -1.09, "barrier_eV": {"r²SCAN+rVV10": 0.08, "rev-vdW-DF2": 0.01, "optB88-vdW": 0.03, "spread": "0.07 eV"}, "reaction_energy_eV": {"r²SCAN+rVV10": -3.88, "rev-vdW-DF2": -2.99, "optB88-vdW": -3.08, "spread": "0.89 eV (23%)"}, "vibrations": "calculated", "log10_prefactor_per_second_at_400_C": 11.6, "notes_on_the_results": {"doubts": ["By r²SCAN+rVV10 at 400 °C its product mostly falls back, so its rate rests on the assumed further step, and would be higher if that is quicker.", "Another proposed path, which might be lower, came to nothing in DFT."]}}, "log10_rate_of_the_fastest_reaction_per_site_per_second": {"rev-vdW-DF2": [3.5, 4.0, 4.0], "optB88-vdW": [3.1, 3.6, 3.6]}, "other_reactions": [{"equation": "MoOCl₄ → MoCl₃* + O* + Cl*, in which further bonds part too", "doubts": ["Some of these results are doubtful; see the notes after them."], "r²SCAN+rVV10": {"reaction_energy_eV": -4.36}, "notes_on_the_results": {"doubts": ["Its top is a constrained structure, and no saddle.", "Bonds other than its own changed too, and the energies include that."]}}], "notes_on_the_results": {"doubts": ["The bound molecule has a bond far longer than in the gas (Mo–Cl, by 27%), so it's only loosely called whole.", "The search for poses also met a reacted state (MoOCl₄ → MoOCl₂* + Cl* + Cl*) at about -4.5 eV in r²SCAN+rVV10, below the bound molecule and every product on the surface that is given. No path to it is given, so the molecule may be held more firmly than these values and rates suggest."]}}, "SiO₂": {"cell": "1.45 nm², 101 atoms before the gas, 1×1 k-points and 540 eV", "whole_molecule": {"held_by": "1 bond between its Mo and the face's O and 1 hydrogen bond between its Cl and the face's H", "shortest_distances_Å": {"its Mo to the face's O": 2.42, "its Cl to the face's H": 2.36}, "its_most_stretched_bond": "Mo–Cl, by 4%", "bader_charge_of_the_bound_molecule_e": -0.02, "binding_energy_eV": {"r²SCAN+rVV10": -0.96, "rev-vdW-DF2": -0.78, "optB88-vdW": -0.95, "HSE06-D3(BJ)": -0.97, "ωB97M-V": -0.99, "spread": "0.21 eV (22%)"}, "vibrations": "calculated", "desorption": {"log10_prefactor_per_second_at_400_C": 17.2, "log10_rate_constant_per_second": {"r²SCAN+rVV10": [9.2, 11.0, 12.1], "rev-vdW-DF2": [10.9, 12.3, 13.2], "optB88-vdW": [9.3, 11.0, 12.1], "HSE06-D3(BJ)": [9.0, 10.9, 12.0], "ωB97M-V": [8.9, 10.7, 11.9], "spread": [2.0, 1.6, 1.3]}}}, "fastest_reaction_by_r²SCAN+rVV10_at_400_C": {"equation": "O–H* + MoOCl₄ → O–MoOCl₃* + HCl", "doubts": ["Some of these results are doubtful; see the notes after them."], "sort": "exchange of its Cl with the face's O–H", "lengths_at_its_top_Å": {"O–Mo, forming": 3.18}, "barrier_eV": {"r²SCAN+rVV10": 0.66, "rev-vdW-DF2": 0.58, "optB88-vdW": 0.61, "HSE06-D3(BJ)": 0.63, "ωB97M-V": 0.68, "spread": "0.10 eV (15%)"}, "reaction_energy_with_the_by_product_in_the_gas_eV": {"r²SCAN+rVV10": 0.03, "rev-vdW-DF2": 0.08, "optB88-vdW": -0.03, "HSE06-D3(BJ)": -0.04, "ωB97M-V": -0.06, "spread": "0.14 eV"}, "the_same_with_the_product_settled_to_a_lower_form_which_the_rates_do_not_use_eV": {"r²SCAN+rVV10": -0.5, "rev-vdW-DF2": -0.35, "optB88-vdW": -0.5, "HSE06-D3(BJ)": -0.54, "ωB97M-V": -0.63, "spread": "0.28 eV (56%)"}, "desorption_barrier_of_the_by_product_eV": {"r²SCAN+rVV10": 0.5, "rev-vdW-DF2": 0.4, "optB88-vdW": 0.44, "HSE06-D3(BJ)": 0.42, "ωB97M-V": 0.36, "spread": "0.14 eV (28%)"}, "vibrations": "calculated", "log10_prefactor_per_second_at_400_C": 13.0, "notes_on_the_results": {"doubts": ["Its top is that of an earlier step, on the one way that DFT traced back from its path's start, and another way might be lower."]}}, "log10_rate_of_the_fastest_reaction_per_site_per_second": {"r²SCAN+rVV10": [1.4, 1.0, 0.8], "rev-vdW-DF2": [0.5, 0.3, 0.2], "optB88-vdW": [1.8, 1.3, 1.0], "HSE06-D3(BJ)": [1.9, 1.4, 1.1], "ωB97M-V": [1.6, 1.1, 0.9], "spread": [1.4, 1.1, 0.9]}, "other_reactions": [{"equation": "O–H* + MoOCl₄ → O–MoCl₄(OH)*", "doubts": ["Some of these results are doubtful; see the notes after them."], "r²SCAN+rVV10": {"reaction_energy_eV": -0.13}, "notes_on_the_results": {"doubts": ["At 400 °C its product mostly falls back.", "Its product is only a shoulder just past the saddle, and no settled form of it was found."]}}]}}, "co_reactant_on_the_clean_surface": {"O-covered Mo": {"cell": "1.12 nm², 72 atoms before the gas, 3×3 k-points and 540 eV", "whole_molecule": {"held_by": "2 bonds between its H and the face's Mo", "shortest_distances_Å": {"its H to the face's Mo": 1.92}, "its_most_stretched_bond": "H–H, by 14%", "bader_charge_of_the_bound_molecule_e": -0.11, "binding_energy_eV": {"r²SCAN+rVV10": -0.11, "rev-vdW-DF2": -0.03, "optB88-vdW": 0.02, "spread": "0.13 eV (118%)"}, "vibrations": "calculated", "desorption": {"log10_rate_constant_per_second": {"r²SCAN+rVV10": ["at once", "at once", "at once"], "rev-vdW-DF2": ["at once", "at once", "at once"], "optB88-vdW": ["at once", "at once", "at once"]}}}, "fastest_reaction_by_r²SCAN+rVV10_at_400_C": {"equation": "H₂ → H* + H*, on the face's metal atoms", "doubts": ["Some of these results are doubtful; see the notes after them."], "sort": "scission of its H–H bond on the face's metal atoms", "lengths_at_its_top_Å": {"H–H, parting": 1.01}, "bader_charge_of_the_gas's_atoms_at_its_end_e": -0.85, "barrier_eV": {"r²SCAN+rVV10": 0.01, "rev-vdW-DF2": 0.04, "optB88-vdW": 0.07, "spread": "0.06 eV"}, "top_eV": {"r²SCAN+rVV10": -0.1, "rev-vdW-DF2": 0.01, "optB88-vdW": 0.09, "spread": "0.19 eV (190%)"}, "reaction_energy_eV": {"r²SCAN+rVV10": -0.94, "rev-vdW-DF2": -0.77, "optB88-vdW": -0.67, "spread": "0.27 eV (29%)"}, "vibrations": "calculated", "notes_on_the_results": {"doubts": ["By r²SCAN+rVV10 at 400 °C its H could return within a second, so its rate holds only if that H is carried off."]}}, "log10_rate_of_the_fastest_reaction_per_site_per_second": {"r²SCAN+rVV10": [4.7, 4.5, 4.4], "rev-vdW-DF2": [3.7, 3.7, 3.7], "optB88-vdW": [2.9, 3.1, 3.2], "spread": [1.8, 1.4, 1.2]}, "other_reactions": [{"equation": "H₂ → H* + H*, with one H going to the face's O", "r²SCAN+rVV10": {"top_eV": 0.58, "reaction_energy_eV": -0.32}, "notes_on_the_results": {"doubts": ["At 400 °C its product mostly falls back."]}}]}}, "co_reactant_on_what_the_precursor_leaves_at_250_C": {"SiO₂": {"the_fragment": "It's the product of O–H* + MoOCl₄ → O–MoOCl₃* + HCl. The fragment is taken as given. By r²SCAN+rVV10 at 250 °C and 10 Pa it forms at 10^1.4 s⁻¹ for each site. That first reaction has doubts of its own. An atom that is called the face's may be the fragment's.", "cell": "1.45 nm², 105 atoms before the gas, 1×1 k-points and 540 eV", "whole_molecule": {"held_by": "no bond or hydrogen bond, going by distances", "shortest_distances_Å": {"its H to the face's Cl": 3.47}, "bader_charge_of_the_bound_molecule_e": 0.0, "binding_energy_eV": {"r²SCAN+rVV10": -0.02, "rev-vdW-DF2": -0.02, "optB88-vdW": -0.03, "HSE06-D3(BJ)": -0.04, "ωB97M-V": -0.03, "spread": "0.02 eV"}, "vibrations": "calculated", "desorption": {"log10_prefactor_per_second_at_400_C": 11.1, "log10_rate_constant_per_second": {"r²SCAN+rVV10": [12.0, 11.8, 11.6], "rev-vdW-DF2": [11.9, 11.8, 11.6], "optB88-vdW": [11.9, 11.7, 11.6], "HSE06-D3(BJ)": [11.8, 11.7, 11.5], "ωB97M-V": [11.9, 11.7, 11.6], "spread": [0.2, 0.1, 0.1]}}}, "fastest_reaction_by_r²SCAN+rVV10_at_400_C": {"equation": "MoOCl₃* + H₂ → MoHOCl₂* + HCl", "sort": "transfer of its hydrogen to the fragment's Cl", "lengths_at_its_top_Å": {"H–H, parting": 0.79, "H–Cl, forming": 2.05, "Mo–H, forming": 2.06}, "barrier_eV": {"r²SCAN+rVV10": 1.24, "rev-vdW-DF2": 1.26, "optB88-vdW": 1.28, "HSE06-D3(BJ)": 1.26, "ωB97M-V": 1.21, "spread": "0.07 eV (6%)"}, "top_eV": {"r²SCAN+rVV10": 1.21, "rev-vdW-DF2": 1.24, "optB88-vdW": 1.25, "HSE06-D3(BJ)": 1.22, "ωB97M-V": 1.18, "spread": "0.07 eV (6%)"}, "reaction_energy_with_the_by_product_in_the_gas_eV": {"r²SCAN+rVV10": 1.04, "rev-vdW-DF2": 1.02, "optB88-vdW": 1.09, "HSE06-D3(BJ)": 0.84, "ωB97M-V": 0.74, "spread": "0.35 eV (34%)"}, "desorption_barrier_of_the_by_product_eV": {"r²SCAN+rVV10": 0.39, "rev-vdW-DF2": 0.35, "optB88-vdW": 0.45, "HSE06-D3(BJ)": 0.42, "ωB97M-V": 0.39, "spread": "0.10 eV (26%)"}, "vibrations": "calculated", "log10_prefactor_per_second_at_400_C": 8.9}, "log10_rate_of_the_fastest_reaction_per_site_per_second": {"r²SCAN+rVV10": [-8.8, -6.0, -4.2], "rev-vdW-DF2": [-9.0, -6.2, -4.3], "optB88-vdW": [-9.1, -6.2, -4.4], "HSE06-D3(BJ)": [-8.8, -6.0, -4.2], "ωB97M-V": [-8.5, -5.8, -4.0], "spread": [0.6, 0.4, 0.4]}, "other_reactions": [{"equation": "MoOCl₃* + H₂ → MoHCl₃(OH)*", "r²SCAN+rVV10": {"top_eV": 2.19, "reaction_energy_eV": 1.09}, "notes_on_the_results": {"doubts": ["At 400 °C its product mostly falls back."]}}]}}, "comparison": {"about": "These are calculated steps on ideal slabs, and no forecast of whether or where a film grows, even where the methods agree. A rule that we built on such steps called 22 of 50 published cases of selective deposition rightly (44%), where always saying “no selectivity” gets 25. What follows comes from the same states as the rates above. The precursor's uptake is how often an empty site gains it for at least a second. Where the bound molecule stays that long, every collision is assumed to count, less any that a calculated saddle before that state turns back. Otherwise it's the collisions times the chance of its likeliest reaction that leaves its central atom there. It has a range where a product can fall back or carry that atom off, or where the whole molecule, if it ignored its neighbours, would fill most sites but leaves within a second, as the further step that uses that state up takes a second or no time. Where r²SCAN+rVV10 has a by-product leave within that second, its calculated exit is the further step, and gives no range.", "log10_of_the_precursor's_uptake_on_O-covered Mo_over_that_on_SiO₂": {"r²SCAN+rVV10": [2.7, 3.1, 3.3], "rev-vdW-DF2": [3.6, 3.8, 3.8], "optB88-vdW": [2.4, 2.8, 3.0], "spread": [1.2, 1.0, 0.8]}, "at_400_C": "By r²SCAN+rVV10, on O-covered Mo the precursor binds by 3.4 eV and stays, and is assumed to be taken up at every collision, which is an upper limit, as any barrier on its way in is left out. On O-covered Mo its bound state already has a bond far longer than in the gas, and so is partly reacted. On SiO₂ the precursor is taken up by reacting (O–H* + MoOCl₄ → O–MoOCl₃* + HCl), at about 10^1 s⁻¹. On SiO₂ that reaction may have an easier way than the one that is given, so the rate may be too low. Its calculated uptake is at least tenfold faster on O-covered Mo by all 3 methods. It's over 1 s⁻¹ on both by all 3 methods."}, "run_times": {"about": "Measured hours of all the calculations that this pair draws on, most of which other records share. A card is a GPU.", "programs": ["dft", "dft", "PET-MAD-S 1.6.0", "simple-dftd3 1.7"], "r²SCAN+rVV10": {"core_hours": 1173.32}, "rev-vdW-DF2": {"core_hours": 58.11}, "optB88-vdW": {"core_hours": 53.56}, "HSE06-D3(BJ)": {"core_hours": 8.16, "card_hours": 0.06}, "ωB97M-V": {"core_hours": 15.48, "card_hours": 0.13}, "searches, and other runs": {"core_hours": 194.32, "card_hours": 0.1}}}